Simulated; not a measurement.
{"formula": "CuAlTeS", "space_group": "Cc", "property": "point defect", "of": {"defect": "Te vacancy"}, "method": {"name": "r²SCAN supercell at one k-point, searched from several starting structures in PBEsol, corrected for its size, and set against HSE06's band edges", "program": "VASP 6.6.1, with our DFT code for the band edges and the permittivity, and pydefect 0.10.1 for the correction", "known_error": "Seven anion vacancies' levels were 0.6 eV from measured ones on average; formation energies were 0.5 eV off for Schottky and Frenkel pairs, nearly all in halides, and a like calculation of neutral oxygen vacancies was 0.8 eV off."}, "notes": ["Charges from +2 to −4 were calculated, in a supercell of 48 atoms whose images lie 10.5 Å apart. There, at one mean-value k-point, away from Γ, VASP relaxed 21 defect structures with PBEsol, and then, with r²SCAN, the best at each charge that the defect held. A relaxation stops, often at its first step in the second functional, once it is predicted to gain under 4 meV more in the first or 8 meV in the second, and that gain is counted. One that runs out of steps may have up to 50 meV left. The size correction (after Kumagai and Oba) uses a static permittivity of 9.3 to 9.8 by axis.", "The remaining notes are on the crystal's structure and ground state.", "r²SCAN puts Cu's and Ag's filled d levels too high, so such a compound's gap is typically 0.6 to 1.1 eV too narrow, and can close."], "caution": "Some of these results are doubtful; see the notes after them.", "values": {"host_band_gap_eV": 2.48, "stable_charges": null, "transition_levels": [{"charges": "+2/0", "above_valence_band_eV": 0.66, "below_conduction_band_eV": 1.82}, {"charges": "0/-1", "above_valence_band_eV": 1.22, "below_conduction_band_eV": 1.26}, {"charges": "-1/-2", "above_valence_band_eV": null, "below_conduction_band_eV": null}], "formation_energy_with_fermi_level_at_valence_band_top_eV": {"+2": 1.21, "+1": 2.43, "0": 2.52, "-1": 3.75, "-2": null}, "formation_energy_with_fermi_level_in_mid_gap_eV": 2.51, "growth_for_these_energies": {"favours_the_defect": "most", "chemical_potentials_from_elements_at_0_K_eV": {"Te": -0.38}, "in_equilibrium_with": ["the phases into which the crystal would decompose, in its place", "elemental Cu", "solid CuAlS₂ from the Materials Project", "solid CuAlTe₂ from the Materials Project", "solid CuAl₅S₈ from the Materials Project"]}, "opposite_growth": {"chemical_potentials_from_elements_at_0_K_eV": {"Te": 0.0}, "in_equilibrium_with": ["the phases into which the crystal would decompose, in its place", "elemental Te"], "adds_to_formation_energy_eV": 0.38}, "unpaired_electrons": {"+2": 0, "0": 0, "-1": 1, "-2": 0}, "capture_of_a_carrier": {"charge_before": 0, "captures": "electron", "zero_phonon_line_eV": 1.26, "relaxation_energy_eV": 1.32, "mean_phonon_energy_meV": null, "huang_rhys_factor": null, "classical_barrier_to_nonradiative_capture_eV": null, "emission_peak_if_radiative_eV": null, "emission_width_at_300_K_eV": null}}, "structure": {"cell": {"a": 8.003, "b": 8.001, "c": 6.83, "beta": 124.73}, "sites": [["Cu", "4a", 0, 0.1511, 0], ["Al", "4a", 0.0449, 0.3941, 0.4986], ["Te", "4a", 0.148, 0.121, 0.7497], ["S", "4a", 0.15, 0.3788, 0.249]], "relaxed_in": "r²SCAN", "starting_structure": "a calculated one from the Open Quantum Materials Database"}, "ground_state": {"method": "r²SCAN", "program": "our DFT code", "energy_above_hull_meV_per_atom": 45, "magnetic_order": "none"}, "notes_on_the_results": {"notes": ["Aligned by the mean electrostatic potential, HSE06's valence-band top lies 0.63 eV below r²SCAN's, and its conduction-band bottom 0.02 eV above r²SCAN's, whose gap is 1.83 eV with the supercell's settings. These values leave out spin–orbit coupling, which narrows the ground state's gap by 0.02 eV. Unless it is said below, a deep level stays put while those edges move, so its depth changes by that edge's shift.", "The level (+2/0) takes more than one electron at once (negative U), and there the charge +1 lies 0.57 eV higher.", "At a charge of +2, one Al atom nearby moves 1.1 Å away from the site, and then has 2 S at 2.25 Å, 1 Te at 2.59 Å and 1 Cu at 2.63 Å, while one other Al atom moves 1.1 Å away from the site. At a charge of 0, its 2 nearest Cu (at first 2.59 Å away) move about 0.45 Å outwards, and its 2 nearest Al (at first 2.61 Å away) move about 0.5 Å inwards. At a charge of −1, with one unpaired electron and 45% of the atoms' spin on two Cu and one Al, one Cu atom nearby moves 2.2 Å, into the empty site, and then has 1 Cu at 2.43 Å and 2 Al at 2.43 to 2.46 Å, while one other Cu atom moves 1.5 Å. At a charge of −3, with one unpaired electron and 64% of the atoms' spin on two Cu, two Al and one Te, one Cu atom nearby moves 2.4 Å, into the empty site, and then has 1 Cu at 2.31 Å and 3 Al at 2.37 to 2.56 Å. At a charge of −4, one Cu atom nearby moves 2.5 Å, into the empty site, and then has 1 Cu at 2.27 Å and 3 Al at 2.29 to 2.44 Å, while one other Cu atom moves 1.3 Å.", "At a charge of −2 it or the atoms near it can rearrange, but the best such structure that was found misses being stable by 0.36 eV where it comes nearest: one Cu atom nearby moves 1.5 Å, and then has 1 S at 2.32 Å, 1 Al at 2.34 Å, 1 Te at 2.60 Å and 1 Cu at 2.65 Å, while one other Cu atom moves 0.8 Å towards the site.", "These energies put the crystal 45 meV per atom above its competing phases of other formulas, so it is taken as level with them, which narrows the chemical potentials' range or fixes them.", "At a charge of 0 the defect can capture an electron from the conduction-band bottom, which frees 1.26 eV. The atoms then rearrange, by 27.0 amu^½ Å in mass-weighted distance, and give 1.32 eV to phonons, which is more than that, so it gives off no light. Of that relaxation, 0.06 eV is the correction for the cell's size, mostly for the ions' polarisation beyond it. The motion and its forces are only those within the cell. An atom moves by 1.5 Å or more, so that distance is too long if a like site lies nearer. By the forces that set off that motion, the phonons' mean energy is 12 meV, and so the Huang–Rhys factor is 112. The two states' parabolas cross 0.00 eV up, which is the classical barrier to capture without light. Any error in HSE06's gap passes into these energies. One pair of parabolas doesn't describe so long a move, so the phonons' energy, the Huang–Rhys factor and the barrier can't be trusted. In our tests in GaN, this method's emission peaks were 0.15 to 0.9 eV too low.", "At a charge of −3 or −4 the defect has more electrons than its kind usually holds. The extra electrons may be trapped on the host's atoms beside it, and no run shows whether they would be lower if trapped far away.", "The closed shell at a charge of −2 came out unstable beside a stable open one, from whose structure it wasn't started. So a lower form or spin of it may have been missed, and its energy and levels aren't settled. A charge more negative than −2 would be unusual for this defect, and isn't counted. Whether a charge more negative than −2 is stable isn't known, since that turns on an energy that this method can't give.", "These numbers aren't settled, and are only for information. The charges that came out stable are +2, 0, −1, −3 and −4. With the Fermi level at the valence-band top, the formation energy came out at 6.20 eV at a charge of −2, 7.93 eV at −3 and 10.29 eV at −4. Counted from the valence-band top, the runs put the level (−1/−3) at 2.09 eV and the level (−3/−4) at 2.35 eV.", "At a charge of −1, −3 and −4 it has in effect become Cu on Te's site beside a vacancy of Cu. No barrier to that change was calculated, so a plain vacancy may persist, with other levels. Only the nearest neighbours are listed, so longer bonds may be left out. HSE06 often makes so wide a gap too narrow, by a few tenths of an eV or, in the widest, by over 2 eV, so levels may lie further from one edge or both than is given, and one just inside the true gap may be missed. The edges' error also passes into the formation energies of charged states, and of those with a shallow or localised carrier."]}, "run_times": {"this_property": ["Our DFT code, r²SCAN single point (8 atoms, 60 k-points): 6 s on 4 vCPUs (AMD EPYC 9R45).", "Our DFT code, HSE06 single point with band energies (8 atoms, 60 k-points, bands at 2 k-points): 96 s on 16 vCPUs (Intel Xeon).", "Our DFT code, r²SCAN single point with band energies (8 atoms, 5×5×5 k-mesh, bands at 4 k-points): 8 s on 4 vCPUs (AMD EPYC 9R45).", "Our DFT code, r²SCAN DFPT Γ-point phonons, permittivity and Born charges with their ground state (8 atoms, 80 k-points, 288-point k-mesh for the density and further k-points of its own for the field's response): 86 s on 16 vCPUs (AMD EPYC).", "pydefect, finite-size charge corrections, 24 runs: 2 to 3 s each on 4 vCPUs (AMD EPYC), summing to 59 s.", "Its runs, timed or not, include those on the perfect crystal, and any on an element, but not those behind its hull of competing phases."]}}